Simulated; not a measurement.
{"formula": "Na3PSe4", "space_group": "I-43m", "property": "lattice thermal conductivity", "of": {"temperature_K": 300}, "method": {"name": "harmonic phonons by finite displacements in r²SCAN", "program": "Our DFT code for the forces and phonopy 4.13 for the interpolation, with our own scripts for the force constants and sums", "known_error": "In our tests of r²SCAN, 11 of 136 crystals with a measured structure had an imaginary mode, and in 7 crystals whose lowest mode was at 20i to 73i cm⁻¹, VASP's lay within 9 cm⁻¹ of it."}, "notes": ["The remaining notes are on the crystal's structure and ground state.", "The gap in r²SCAN is typically 20 to 30% too narrow, by our tests."], "caution": "Some of these results are doubtful; see the notes after them.", "structure": {"cell": {"a": 7.306}, "sites": [["Na", "6b", 0, 0.5, 0.5], ["P", "2a", 0, 0, 0], ["Se", "8c", 0.1758, 0.1758, 0.1758]], "relaxed_in": "r²SCAN", "starting_structure": "a calculated one from the Materials Project"}, "values": {"conductivity_W_per_m_K": null}, "ground_state": {"method": "r²SCAN", "program": "our DFT code", "energy_above_hull_meV_per_atom": 0, "magnetic_order": "none"}, "notes_on_the_results": {"notes": ["No conductivity was calculated, since the Boltzmann equation needs every phonon to be real.", "There are imaginary modes at 1 of the 3 wavevectors that were calculated. The lowest calculated mode is 34i cm⁻¹ at H. It has 55% of its kinetic energy on Na and 45% on Se. Na moves furthest. So the crystal would distort at 0 K, unless zero-point motion prevents it. Heat can make such a structure stable, which harmonic phonons can't show."]}, "run_times": {"this_property": ["Our DFT code, r²SCAN single point (8 atoms, 6×6×6 k-mesh): 11 s on 4 vCPUs (AMD EPYC).", "Our DFT code, r²SCAN single point, 14 runs: from 11 s (8 atoms, 6×6×6 k-mesh) to 30 s (16 atoms, 108 k-points) on 16 vCPUs (AMD EPYC), summing to 5.1 min.", "Our DFT code, r²SCAN DFPT permittivity and Born charges with their ground state (8 atoms, 5×5×5 k-mesh, further k-points of its own for the field's response): 26 s on 4 vCPUs (AMD EPYC).", "phonopy, phonon spectrum and thermal properties from given force constants (8 atoms): 2 s on 4 vCPUs (AMD EPYC).", "phonopy, phonon density of states from given force constants (8 atoms): 2 s on 4 vCPUs (AMD EPYC).", "Together these used 84 vCPU-minutes."]}}